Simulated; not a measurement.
{"formula": "Ta3Nb2W", "space_group": "P2_1/m", "property": "Bader charges", "method": {"name": "r²SCAN, with Bader's analysis of the density", "program": "our DFT code", "known_error": "In our tests on over 100 crystals, our DFT code's and VASP's mean charges of an element differed by 0.01 e in the median, and by about 0.3 e at most, in perchlorates, where our DFT code's match a calculation with all the electrons."}, "notes": ["Sites are numbered by element in the order of the structure's list, and are given only where an element's atoms differ by 0.05 e or more.", "A Bader charge is not an oxidation state: in a salt it's usually smaller, and in an alloy it also counts how the atoms share the space.", "Our own script averages the atoms' charges, and gives any maximum of the density on a bond between two like atoms of a non-metal or metalloid to those atoms.", "Electrons between the atoms, as in an electride, count as an atom's unless the density has a maximum there.", "The values leave out spin–orbit coupling."], "values": {"mean_charges_e": {"Ta": 0.09, "Nb": 0.29, "W": -0.86}, "charges_of_unlike_sites_e": {"Ta1": 0.15, "Ta2": 0.0, "Ta3": 0.12}, "mean_basin_volumes_Å3": {"Ta": 17.7, "Nb": 16.4, "W": 20.1}}, "structure": {"cell": {"a": 6.582, "b": 3.263, "c": 9.853, "beta": 90.79}, "sites": [["Ta", "2e", 0.1198, 0.25, 0.4126], ["Ta", "2e", 0.6256, 0.25, 0.7528], ["Ta", "2e", 0.6314, 0.25, 0.0854], ["Nb", "2e", 0.1177, 0.25, 0.0873], ["Nb", "2e", 0.628, 0.25, 0.4139], ["W", "2e", 0.1274, 0.25, 0.7479]], "relaxed_in": "r²SCAN", "starting_structure": "a calculated one from the Alexandria database"}, "ground_state": {"method": "r²SCAN", "program": "our DFT code", "energy_above_hull_meV_per_atom": 23, "magnetic_order": "none"}, "notes_on_the_results": {"notes": ["The remaining notes are on the crystal's structure and ground state.", "Another structure of this formula, one from Alexandria in space group Imma, lies 5 meV per atom below the crystal."]}, "run_times": {"this_property": ["Our DFT code, r²SCAN single point with Bader charges (12 atoms, 432 k-points): 30 s on 16 vCPUs (Intel Xeon)."]}}